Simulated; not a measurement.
{"formula": "Zr5Co19P12", "space_group": "P-62m", "property": "relaxed structure and formation energy", "method": {"name": "r²SCAN", "program": "dft", "known_error": "On magnetic metals in our tests, it missed measured formation enthalpies by 0.08 eV per atom and volumes by 2% on average. Its competing phases and elements may have used any of our builds. Put on one zero, their energies agreed within 0.13 meV per atom in nine of ten, but about one magnetic run in fifty ended in another state."}, "notes": ["A learned potential took the relaxation's first steps, and DFT finished it. No distortion of lower symmetry was looked for, except any that an order of spins or orbitals brings, so the crystal may be unstable against one.", "The hull is built from a list of measured and predicted phases of these elements, in the same method. Most of those were relaxed by a learned potential and then loosely by DFT, which in a few left the potential's cell as it was.", "In our tests the cohesive energies of 22 transition metals missed by 0.4 eV per atom on average, and a compound carries its elements' errors in proportion.", "The states at the Fermi level are averaged over about 0.1 eV.", "A label such as Zr1 counts that element's sites, in the structure's order.", "The formation energy is relative to ω-Zr (lower in r²SCAN than its usual form), ferromagnetic fcc Co (lower in r²SCAN than its usual form) and black P (measured enthalpies usually start from red P or else from white P, which lies higher).", "Our list of phases has no other structure of this formula, so none was compared.", "The relaxed crystal is itself among the listed phases, one from the Materials Project.", "r²SCAN puts the magnetic metals Cr, Fe and Co too low in energy beside many of their compounds, so one that has been made can seem unstable, most of all where that element is among its competing phases. In our tests, the formation energies of CoSb, Co₂P, Zr₂Co, HfCo₂, FeGe, FeSi and Cr₃Si lay about 0.1 to 0.2 eV per atom above measured ones, but those of Pt's alloys with Cr or Fe (CrPt₃, FePt, FePt₃ and Fe₃Pt) lay about as far below.", "r²SCAN can give a metal moments that are too large, or that the real one lacks, and can choose the wrong order."], "values": {"formation_energy_eV_per_atom": -0.844, "energy_above_hull_meV_per_atom": 0, "cohesive_energy_eV_per_atom": 5.26, "band_gap_eV": 0.0, "states_at_fermi_level_per_eV_per_atom": 0.42, "unenhanced_sommerfeld_coefficient_mJ_per_K2_per_mol_of_atoms": 0.98, "density_g_per_cm3": 7.55, "volume_Å3_per_atom": 11.9, "magnetic_order": "ferromagnetic", "kind_of_order_is_decided_in_this_method": true, "net_moment_μB_per_formula_unit": 12.11, "dimensions_of_bonding": 3, "is_polar": false, "nearest_neighbours_Å": {"Co–P": 2.08, "Zr–P": 2.74}, "neighbours": {"Zr1": "6 P at 2.74 Å and 9 Co (6 at 2.92 and 3 at 2.93 Å) [ZrP₆ trigonal prism]", "Zr2": "6 P (2 at 2.76 and 4 at 2.79 Å), 10 Co at 2.81 to 3.05 Å and 2 Zr at 3.61 Å [ZrP₆ trigonal prism; 2 more P at 3.59 Å]", "Co1": "3 P at 2.08 Å and 6 Zr at 2.81 Å [CoP₃ trigonal plane]", "Co2": "5 P (1 at 2.22 and 4 at 2.55 Å) and 8 Co (2 at 2.61, 2 at 2.63 and 4 at 2.69 Å) [1 more P at 3.16 Å]", "Co3": "4 P (2 at 2.16 and 2 at 2.19 Å), 6 Co (4 at 2.56 and 2 at 2.63 Å) and 2 Zr at 2.93 Å [CoP₄ tetrahedron, angles 104 to 111°]", "Co4 and Co5": "4 P at 2.16 to 2.31 Å, 5 Co at 2.55 to 2.69 Å and 3 Zr at 2.92 to 3.05 Å [CoP₄ tetrahedron, angles 102 to 114°]", "P1": "7 Co (1 at 2.22, 2 at 2.24 and 4 at 2.31 Å) and 2 Zr at 2.76 Å", "P2": "5 Co (1 at 2.08, 2 at 2.19 and 2 at 2.23 Å) and 4 Zr at 2.79 Å", "P3": "7 Co (2 at 2.16, 3 at 2.22 and 2 at 2.55 Å) and 2 Zr at 2.74 Å"}, "lowest_mixture_of_other_formulas": [{"formula": "Zr2Co12P7", "space_group": "P-6", "share_of_atoms": 0.656, "formation_energy_eV_per_atom": -0.728, "structure_is_from": "the Materials Project"}, {"formula": "Zr2Co4P3", "space_group": "P-62m", "share_of_atoms": 0.344, "formation_energy_eV_per_atom": -0.986, "structure_is_from": "the Materials Project"}], "energy_above_that_mixture_meV_per_atom": -27}, "structure": {"cell": {"a": 11.716, "c": 3.605}, "sites": [["Zr", "2c", "1/3", "2/3", 0], ["Zr", "3g", 0.1845, 0, 0.5], ["Co", "1a", 0, 0, 0], ["Co", "3f", 0.5521, 0, 0], ["Co", "3g", 0.7157, 0, 0.5], ["Co", "6j", 0.1792, 0.8013, 0], ["Co", "6k", 0.1256, 0.4842, 0.5], ["P", "3f", 0.3627, 0, 0], ["P", "3f", 0.8222, 0, 0], ["P", "6k", 0.1677, 0.6858, 0.5]], "relaxed_in": "r²SCAN", "before_relaxation": {"source": "a calculated one from the Materials Project", "space_group": "P-62m", "cell": {"a": 11.718, "c": 3.604}, "sites": [["Zr", "2c", "1/3", "2/3", 0], ["Zr", "3g", 0.1844, 0, 0.5], ["Co", "1a", 0, 0, 0], ["Co", "3f", 0.552, 0, 0], ["Co", "3g", 0.7159, 0, 0.5], ["Co", "6j", 0.1793, 0.8013, 0], ["Co", "6k", 0.1256, 0.4842, 0.5], ["P", "3f", 0.3627, 0, 0], ["P", "3f", 0.822, 0, 0], ["P", "6k", 0.1678, 0.6859, 0.5]]}}, "notes_on_the_results": {"notes": ["Through its 6 P, Zr1 shares faces with 2 Zr, edges with 12 Co, and corners with 18 Co. Through its 6 P, Zr2 shares faces with 2 Zr, edges with 2 Zr and 10 Co, and corners with 4 Zr (Zr–P–Zr 138°) and 14 Co. Through its 3 to 5 P, each Co shares edges with 2 to 6 Zr and 0 to 10 Co, and corners with 0 to 8 Zr and 8 to 14 Co (Co–P–Co 102 to 145°)."]}, "run_times": {"relaxation_and_ground_state": ["The learned potential PET-OMat, first guess at the structure, which DFT may not use (36 atoms): 12 s on 4 vCPUs (Intel Xeon).", "r²SCAN single point, 2 runs (36 atoms, spin-polarised): 1.9 min (28 k-points) and 2.8 min (350 k-points) on 4 vCPUs.", "r²SCAN single point, 16 runs: from 24 s (36 atoms, 176 k-points, light settings) to 6.8 min (72 atoms, 96 k-points, spin-polarised, light settings) on 16 vCPUs, summing to 37 min.", "r²SCAN relaxation, 3 runs (36 atoms, spin-polarised): from 73 s (176 k-points, 5 steps) to 4.6 min (160 k-points, 5 steps) on 16 vCPUs, summing to 10 min.", "r²SCAN single point, 2 runs (36 atoms, 176 k-points, spin-polarised, light settings): 7.0 to 8.1 min each on 32 vCPUs (Intel Xeon).", "r²SCAN single point, with its SCF unconverged (36 atoms, 176 k-points, spin-polarised, light settings): 13 min on 16 vCPUs (Intel Xeon).", "r²SCAN single point with band energies, 2 runs (36 atoms, 350 k-points, spin-polarised): 3.1 min (bands at 70 k-points) and 3.8 min (bands at 22 k-points) on 16 vCPUs.", "Together these used 26 vCPU-hours."]}}